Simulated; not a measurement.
{"material": "amorphous Ge₃₁Ga₁₁Se₅₈", "nominal_atomic_percent": {"Ga": 11.0, "Ge": 31.0, "Se": 58.0}, "how_its_cells_were_made": "A learned potential (a NEP) cooled 6 melts of about 100 atoms (starting temperature 1200 K) at 0.7 K/ps, under 0.3 GPa, and another, PET-MAD, annealed them. VASP, in r²SCAN+rVV10 without spin, then relaxed each glass's atoms and volume at 0 K. The melts were cooled under a load, which was chosen to bring six trial glasses near their measured densities. So fast a quench leaves more disorder than a real glass has, and the composition may really crystallise or unmix.", "cell": "Number 3 of 6. One cell's values scatter about the glass's.", "atoms_in_the_cell": {"Ga": 10, "Ge": 30, "Se": 56}, "structure": {"method": "A learned potential's quench, last relaxed in r²SCAN+rVV10 by our DFT code.", "cubic_cell_side_angstrom": 13.717, "positions_angstrom": {"Ga": [[7.61, 3.84, 4.16], [13.01, 0.73, 5.38], [5.51, 11.13, 6.66], [13.68, 9.18, 2.55], [7.86, 13.0, 0.48], [7.55, 8.03, 6.38], [7.28, 2.29, 0.95], [4.19, 2.9, 4.94], [5.62, 9.38, 12.46], [3.76, 7.58, 1.15]], "Ge": [[2.65, 2.61, 10.6], [9.51, 10.03, 12.9], [0.2, 12.19, 11.04], [2.25, 5.79, 3.68], [2.34, 8.22, 4.61], [1.99, 8.59, 11.87], [11.65, 12.45, 8.14], [5.09, 0.64, 12.42], [10.99, 8.36, 7.22], [3.45, 10.99, 9.63], [5.26, 3.05, 8.71], [13.69, 12.68, 2.79], [9.08, 3.56, 9.33], [10.83, 8.05, 0.12], [4.93, 7.97, 9.16], [0.73, 1.1, 0.0], [11.66, 5.62, 2.45], [6.67, 13.64, 4.01], [1.23, 3.5, 3.54], [10.91, 9.98, 10.64], [8.94, 5.1, 12.15], [8.83, 11.24, 5.73], [9.9, 5.15, 5.96], [7.27, 6.36, 0.48], [8.56, 1.12, 11.47], [1.41, 3.51, 7.47], [6.18, 10.33, 2.19], [13.41, 2.55, 1.76], [12.68, 4.94, 11.68], [13.36, 6.08, 9.29]], "Se": [[13.56, 3.1, 5.59], [5.91, 0.28, 1.75], [4.92, 12.19, 4.58], [9.49, 6.85, 1.76], [3.87, 4.53, 10.14], [0.79, 12.64, 5.02], [7.04, 12.77, 11.91], [6.45, 4.18, 2.15], [3.25, 2.09, 7.07], [4.82, 10.95, 0.23], [0.03, 8.91, 4.89], [5.91, 7.79, 2.28], [8.64, 10.88, 1.3], [8.06, 1.5, 8.96], [12.23, 11.03, 2.06], [10.4, 12.39, 10.08], [5.23, 8.66, 6.68], [11.77, 3.87, 0.68], [2.41, 2.62, 12.96], [4.35, 0.97, 9.99], [3.57, 12.12, 7.61], [8.96, 13.02, 4.14], [7.52, 5.49, 6.05], [13.02, 7.42, 0.98], [7.6, 11.76, 7.63], [2.54, 12.06, 11.57], [10.43, 3.25, 11.29], [10.92, 6.79, 11.74], [4.27, 7.38, 12.48], [2.5, 8.82, 9.31], [11.18, 10.75, 6.32], [9.97, 3.57, 4.17], [10.85, 4.3, 7.92], [0.24, 12.22, 8.65], [13.04, 10.22, 11.93], [8.35, 9.28, 4.52], [5.68, 10.24, 10.15], [12.87, 0.42, 12.07], [2.75, 5.47, 1.37], [1.13, 6.33, 11.33], [8.96, 8.02, 8.32], [1.7, 12.99, 1.15], [4.18, 5.25, 5.08], [12.83, 8.48, 8.68], [7.82, 8.36, 12.34], [11.38, 6.91, 5.35], [2.92, 1.87, 3.25], [11.2, 0.68, 6.94], [7.66, 5.3, 10.03], [0.53, 2.49, 9.45], [9.35, 1.12, 0.91], [1.34, 5.86, 7.48], [12.13, 0.83, 2.99], [2.43, 9.35, 2.3], [6.61, 2.69, 12.39], [6.46, 1.95, 5.35]]}}, "density": {"method": "The volume that VASP's r²SCAN+rVV10 gave after the learned potential's quench.", "known_error": "It was about 4% under the measured density in 32 chalcogenide glasses and films.", "g_per_cm3": 4.7}, "thermal_conductivity": {"method": "Calculated by the harmonic theory of Allen and Feldman, in r²SCAN+rVV10 without spin, by our plane-wave PAW DFT code. That relaxed the cell's atoms again at its volume, to 0.003 eV/Å, and found its force constants by perturbation theory, at 420 eV and Γ. They were interpolated to 4×4×4 wavevectors, with the long-ranged forces of the Born charges. A mode's diffusivity sums its couplings to the others by the heat flux, and we gave that sum's delta function a Gaussian's standard deviation of 0.45 meV, which is four spacings of the lower half of the modes. The modes have Bose–Einstein statistics, and the structure is frozen at every temperature. Anharmonicity, the long free paths of sound waves, any electrons' heat and a film's interfaces are left out.", "known_error": "It usually reads low, and it failed its check on changes. For about 35 chalcogenide glasses and films at room temperature, it gave a median of about 0.75 of the measured value, and 0.6 to 1.15 for eight in ten. Most bulk selenides read about 0.7, as did Ge₂Sb₂Te₅, the best-measured film, while one laboratory's films and two Te-rich glasses mostly read high. It followed the changes among bulk Ge–Ga–Se glasses, but among like tellurides it did worse than assuming none. Other temperatures are unchecked, and many such glasses soften or crystallise below 600 K.", "at_300_k_w_per_m_k": 0.203, "along_x_y_and_z_at_300_k_w_per_m_k": [0.186, 0.206, 0.216], "by_temperature_w_per_m_k": {"100 K": 0.177, "150 K": 0.192, "200 K": 0.198, "250 K": 0.201, "300 K": 0.203, "400 K": 0.205, "500 K": 0.205, "600 K": 0.206}}, "dielectric_response": {"method": "Perturbation theory in r²SCAN+rVV10 by our DFT code, on one shifted k-point, with the ions' part from the harmonic modes at Γ. One soft mode can dominate that part in a cell.", "known_error": "These weren't checked against measurements, and defect levels in a quenched cell's gap can inflate them. In 99 chalcogenide cells the electronic constant was a median 6% above that of a method in VASP, and the static one 9%.", "electronic_dielectric_constant": 8.43, "static_dielectric_constant": 14.0, "mean_born_charges_e": {"Ga": 2.55, "Ge": 2.3, "Se": -1.69}}, "run_times": ["r²SCAN+rVV10 relaxation, perturbation theory with a field and Allen–Feldman sums in our DFT code (96 atoms): 2,577 s on 16 vCPUs (AMD EPYC)."]}